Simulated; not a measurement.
{"formula": "CsLi2ErI6", "space_group": "R-3", "property": "relaxed structure and formation energy", "method": {"name": "r²SCAN+rVV10", "program": "our DFT code"}, "notes": ["A learned potential took the relaxation's first steps, and DFT finished it. No distortion of lower symmetry was looked for, except any that an order of spins or orbitals brings, so the crystal may be unstable against one.", "The values with spin–orbit coupling rest on a further run, with no atom moved. All the others leave it out. In our tests on six compounds, our DFT code and VASP differed by 0.01 eV per atom on average in the coupling's effect on the formation energy.", "The hull is built from a list of measured and predicted phases of these elements, in the same method. Most of those were relaxed by a learned potential and then loosely by DFT, which in a few left the potential's cell as it was.", "Our list of phases has no other structure of this formula, so none was compared.", "Er is calculated as trivalent, with its 4f electrons held in the core, so their moment and levels are left out. Its PAW file is pslibrary's, regenerated with an added f projector that was set by agreement with VASP.", "Holding 4f in the core leaves false steps in formation energy from one lanthanide to the next. The energy above the hull mostly cancels these steps. A frozen 4f shell overstates the lanthanides' contraction. In our r²SCAN tests against measured cells, insulators' volumes were typically 2% too large with Pr or Nd and 1 to 2% too small with Dy to Tm, against 0.5% too large with Y, La or Lu.", "The gap in r²SCAN+rVV10 is usually too narrow, but the 4f levels that are left out, above all Pr's and Tb's, can really lie inside a wide gap, and make the real one narrower still.", "With spin–orbit coupling a gap in r²SCAN+rVV10 is usually too narrow, so it needn't be nearer the real one than the gap without.", "Its values with spin–orbit coupling are our DFT code's without it, plus the changes that VASP finds in r²SCAN, since our DFT code can't add it with our PAW files that hold 4f electrons in the core."], "values": {"formation_energy_eV_per_atom": -1.533, "energy_above_hull_meV_per_atom": 30, "band_gap_eV": 3.83, "gap_is_direct": false, "least_direct_gap_eV": 3.98, "density_g_per_cm3": 4.1, "volume_Å3_per_atom": 43.51, "magnetic_order_without_4f_moments": "none", "formation_energy_with_spin_orbit_eV_per_atom": -1.514, "band_gap_with_spin_orbit_eV": 3.45, "least_direct_gap_with_spin_orbit_eV": 3.59, "dimensions_of_bonding": 3, "is_polar": false, "nearest_neighbours_Å": {"Li–I": 2.97, "Er–I": 2.99, "Cs–I": 3.81}, "neighbours": {"Cs": "6 I at 3.81 Å", "Li": "6 I (3 at 2.97 and 3 at 3.04 Å) [LiI₆ octahedron]", "Er": "6 I at 2.99 Å [ErI₆ octahedron]", "I": "2 Li at 2.97 and 3.04 Å, 1 Er at 2.99 Å and 1 Cs at 3.81 Å"}, "lowest_mixture_of_other_formulas": [{"formula": "Cs3Er2I9", "space_group": "P6_3/mmc", "share_of_atoms": 0.467, "formation_energy_eV_per_atom": -1.722, "structure_is_from": "the Materials Project"}, {"formula": "LiI", "space_group": "Fm-3m", "share_of_atoms": 0.4, "formation_energy_eV_per_atom": -1.365, "structure_is_from": "the Materials Project"}, {"formula": "ErI3", "space_group": "R-3", "share_of_atoms": 0.133, "formation_energy_eV_per_atom": -1.603, "structure_is_by_analogy": true}], "energy_above_that_mixture_meV_per_atom": 30}, "structure": {"cell": {"a": 7.426, "c": 27.333}, "sites": [["Cs", "3a", 0, 0, 0], ["Li", "6c", 0, 0, 0.1671], ["Er", "3b", 0, 0, 0.5], ["I", "18f", -0.0014, 0.3379, 0.1045]], "relaxed_in": "r²SCAN+rVV10", "before_relaxation": {"source": "a calculated one from the Alexandria database", "space_group": "R-3", "cell": {"a": 7.535, "c": 27.998}, "sites": [["Cs", "3a", 0, 0, 0], ["Li", "6c", 0, 0, 0.1678], ["Er", "3b", 0, 0, 0.5], ["I", "18f", 0.0004, 0.3374, 0.1059]]}}, "notes_on_the_results": {"notes": ["Through its 6 I, Li shares edges with 3 Li and 3 Er. Through its 6 I, Er shares edges with 6 Li. That count leaves out Cs.", "The formation energy is relative to bcc Cs, bcc Li, hcp Er (taken without spin, though weak 5d moments would lower that metal by about 20 meV per atom in r²SCAN with 4f frozen) and solid I₂.", "No moments survive from a start with parallel spins.", "The band gap is indirect, from Γ to the zone-boundary point k = (0, 0.5, 1). The least direct gap lies at Γ. Here k is in the reciprocal axes of the conventional cell.", "In VASP's r²SCAN, the gap with spin–orbit coupling is 3.47 eV, against 3.85 eV without it. Its band edges weren't searched for again with spin–orbit coupling, so its gap with that may be too wide."], "on_the_method": {"known_error": "On compounds with a large volume per atom in our tests, it missed measured formation enthalpies by 0.06 eV per atom and volumes by 1.7% on average. Its competing phases and elements may have used any of our builds. Put on one zero, their energies agreed within 0.13 meV per atom in nine of ten, but about one magnetic run in fifty ended in another state."}}, "run_times": {"relaxation_and_ground_state": ["The learned potential PET-OMat, first guess at the structure, which DFT may not use (10 atoms): 9 s on 4 vCPUs (AMD EPYC).", "Our DFT code, r²SCAN+rVV10 single point (10 atoms, 25 k-points, spin-polarised): 22 s on 4 vCPUs (Intel Xeon).", "Our DFT code, r²SCAN+rVV10 relaxation, 2 runs (10 atoms): 6 s (25 k-points, 5 steps) and 9 s (100 k-points, 2 steps) on 16 vCPUs.", "Our DFT code, r²SCAN+rVV10 single point with band energies (10 atoms, 25 k-points, bands at 51 k-points): 19 s on 16 vCPUs (Intel Xeon).", "Our DFT code, r²SCAN+rVV10 single point with band energies (10 atoms, 25 k-points, bands at 25 k-points): 29 s on 4 vCPUs (Intel Xeon)."]}}